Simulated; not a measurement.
{"material": "amorphous Zr₇₁Si₁₅Ti₁₄ oxide", "family": "amorphous high-κ oxides", "design": {"base": "Zr", "second": "Si", "second_percent": 15, "third": "Ti", "third_percent": 14, "fourth": null, "fourth_percent": 0, "nitrogen": 0}, "nominal_atomic_percent": {"O": 66.67, "Si": 5.0, "Ti": 4.67, "Zr": 23.67}, "method": "One cell of this glass, which learned potentials quenched from the melt and DFT then relaxed. One cell's values scatter about the glass's. Springs kept the hot anions from pairing. So fast a quench leaves more disorder than a real glass has, and the composition may really crystallise or unmix. VASP then calculated the cells in r²SCAN+rVV10 at one k-point, without spin. A cell counts as relaxed if no force is over 0.15 eV/Å. A learned potential proposes how the ions follow a strain or a field, and directions in which it slides are pinned. That can leave one cell's modulus a fifth too high. The moduli are Voigt's averages, an upper bound. Neighbours are counted within 1.32 times the cation's usual distance to its three nearest anions, and their means are over the cations. The mean bond length averages each kind of bond's median. The formation energy is from the elements' crystals and molecules, whose runs had their own cutoff and k-meshes, with no correction. The electrons' responses are plain r²SCAN's. The spectrum is of independent electrons on a finer mesh, with the empty bands raised by HSE06's shift. Tauc's line is fitted where α is 30,000 to 200,000 per cm, and no gap is given where it ends well below the cells' lowest transitions. The index is at 633 nm, from ε∞ in a finite field, with that spectrum's dispersion.", "check_against_measurements": {"summary": "Against measurements on dense films and bulk glasses of oxides and oxynitrides, this method's mean error, and its root-mean-square error in a change, were: density 1% low and 5% (45 cases); Young's modulus 18% low and 21% (29 cases); index 1% high and 3% (34 cases); dielectric constant κ 3% low and 37% (76 cases); Tauc gap 13% low and 23% (31 cases, and 1 with no value). Over amorphous materials of all sorts, they were 1% high and 2% for 50 bond lengths, and 1% high and 13% for 53 coordination numbers. No formation energy or thermal conductivity was compared.", "properties": {"density": {"bar": "met", "least_change_taken_as_resolved": "12%"}, "Young's modulus": {"bar": "missed, with an error in a change of 21% (23% among films), against a bar of 11% and 64% for predicting no change", "least_change_taken_as_resolved": "26%"}, "refractive index": {"bar": "missed, with an error in a change of 4.1% among films, against a bar of 3.5% and 19% for predicting no change", "least_change_taken_as_resolved": "7%"}, "dielectric constant κ": {"bar": "missed, with an error in a change of 37% (45% among films), against a bar of 15% and 90% for predicting no change", "least_change_taken_as_resolved": "57%"}, "Tauc gap": {"bar": "missed, with an error in a change of 23%, against a bar of 9% and 39% for predicting no change", "least_change_taken_as_resolved": "26%"}, "mean bond length": {"bar": "missed, with an error in a change of 2.7% among films, against a bar of 2% and 22% for predicting no change", "least_change_taken_as_resolved": "4%"}, "mean coordination number": {"bar": "missed, with an error in a change of 13% (15% among films), against a bar of 10% and 69% for predicting no change", "least_change_taken_as_resolved": "17%"}}}, "known_limit": "In the comparison with measurements, five of nine films with much La or Zr had a calculated κ of 1.6 to 1.8 times the measured one, though two of LaLuO₃ had a third too little. So a rise in κ that comes from adding either may not be real.", "atoms_in_the_cell": {"O": 68, "Si": 5, "Ti": 5, "Zr": 24}, "density_g_per_cm3": 4.958, "youngs_modulus_gpa": 123.5, "mean_coordination": 6.118, "mean_bond_length_angstrom": 2.064, "formation_energy_ev_per_atom": -3.504, "bulk_modulus_gpa": 116.215, "shear_modulus_gpa": 46.678, "failures": [], "structure_from_the_learned_potential": {"cubic_cell_side_angstrom": 10.718, "positions_angstrom": {"O": [[10.648, 2.712, 4.727], [0.823, 5.825, 10.63], [5.358, 9.564, 4.522], [7.636, 9.295, 6.026], [0.671, 9.404, 6.538], [8.636, 6.825, 7.069], [9.494, 6.685, 2.47], [5.776, 9.306, 8.055], [4.122, 0.996, 3.829], [9.498, 0.067, 5.01], [8.551, 0.41, 10.645], [1.437, 6.901, 5.597], [2.635, 2.217, 0.403], [3.654, 3.205, 5.359], [6.116, 4.7, 8.576], [9.714, 5.212, 5.351], [10.12, 9.566, 2.869], [3.702, 10.717, 6.326], [3.356, 5.346, 6.839], [5.139, 3.37, 3.214], [3.818, 7.797, 5.924], [7.79, 0.384, 3.161], [6.343, 2.034, 9.434], [6.235, 6.92, 6.515], [7.335, 8.659, 2.41], [1.474, 0.706, 5.04], [1.017, 8.866, 0.611], [2.327, 2.874, 2.749], [2.818, 1.406, 8.495], [2.76, 4.475, 9.444], [1.27, 7.668, 2.915], [9.036, 8.564, 0.504], [8.567, 5.72, 0.123], [8.818, 9.549, 8.258], [8.421, 2.431, 6.05], [2.033, 7.323, 7.955], [5.098, 3.467, 0.759], [4.167, 10.317, 9.626], [5.886, 1.16, 1.13], [4.491, 6.886, 8.814], [1.216, 10.095, 8.878], [6.952, 7.265, 9.245], [3.039, 5.386, 1.26], [4.859, 2.57, 7.487], [9.735, 2.276, 2.098], [10.292, 1.333, 7.579], [7.807, 3.054, 0.639], [9.986, 7.977, 4.922], [1.512, 2.819, 6.733], [0.254, 5.25, 7.636], [10.447, 3.527, 10.466], [6.785, 0.956, 7.218], [7.335, 7.149, 4.353], [4.48, 7.442, 2.609], [1.634, 4.638, 4.521], [6.255, 4.076, 5.745], [8.176, 3.864, 3.673], [5.622, 6.091, 0.197], [3.195, 10.561, 1.469], [0.28, 0.733, 0.067], [6.152, 8.977, 0.294], [10.307, 7.519, 9.025], [6.982, 5.657, 2.179], [2.81, 9.445, 3.988], [4.762, 5.517, 4.22], [0.184, 4.65, 2.316], [8.743, 3.965, 8.105], [3.45, 8.043, 0.036]], "Si": [[5.812, 6.057, 9.287], [2.768, 6.801, 6.568], [3.976, 10.394, 4.72], [4.933, 3.966, 4.737], [6.316, 2.526, 0.237]], "Ti": [[5.0, 8.657, 9.652], [7.225, 8.11, 7.44], [10.449, 8.167, 1.756], [9.647, 1.924, 0.353], [1.868, 2.9, 4.556]], "Zr": [[3.991, 1.835, 2.055], [2.299, 0.376, 10.349], [7.367, 7.203, 0.876], [7.304, 10.405, 1.328], [10.236, 3.486, 6.669], [6.886, 3.049, 7.608], [1.448, 0.591, 7.134], [8.351, 9.097, 4.127], [10.652, 7.408, 6.996], [0.77, 9.577, 4.543], [0.323, 6.027, 3.947], [7.738, 5.666, 5.523], [2.916, 8.566, 1.944], [10.137, 9.587, 9.776], [1.606, 4.021, 0.922], [8.831, 4.526, 1.894], [8.644, 0.293, 6.845], [4.875, 0.555, 7.931], [8.914, 1.988, 3.998], [4.949, 5.207, 2.032], [5.246, 7.574, 4.581], [3.16, 3.566, 7.668], [2.537, 6.461, 9.756], [9.936, 5.408, 9.386]]}}, "structure_relaxed_by_dft": {"cubic_cell_side_angstrom": 10.7, "positions_angstrom": {"O": [[10.619, 2.693, 4.722], [0.788, 5.841, 10.63], [5.343, 9.557, 4.509], [7.633, 9.27, 6.0], [0.635, 9.416, 6.528], [8.66, 6.8, 7.117], [9.467, 6.68, 2.465], [5.784, 9.274, 8.058], [4.074, 1.015, 3.859], [9.512, 0.054, 4.97], [8.532, 0.417, 10.572], [1.472, 6.916, 5.563], [2.63, 2.208, 0.429], [3.64, 3.214, 5.362], [6.055, 4.648, 8.581], [9.718, 5.215, 5.362], [10.108, 9.522, 2.841], [3.69, 10.684, 6.345], [3.349, 5.334, 6.832], [5.127, 3.372, 3.212], [3.863, 7.796, 5.928], [7.782, 0.363, 3.146], [6.266, 1.997, 9.413], [6.262, 6.905, 6.522], [7.296, 8.635, 2.407], [1.489, 0.73, 5.041], [0.999, 8.9, 0.593], [2.315, 2.892, 2.757], [2.839, 1.421, 8.515], [2.73, 4.474, 9.447], [1.276, 7.623, 2.87], [9.001, 8.569, 0.503], [8.553, 5.731, 0.124], [8.793, 9.495, 8.234], [8.396, 2.394, 6.026], [2.034, 7.342, 7.915], [5.072, 3.472, 0.752], [4.154, 10.281, 9.618], [5.883, 1.16, 1.147], [4.458, 6.872, 8.788], [1.238, 10.084, 8.859], [6.936, 7.22, 9.233], [3.008, 5.397, 1.277], [4.863, 2.535, 7.413], [9.705, 2.271, 2.067], [10.276, 1.334, 7.579], [7.775, 3.06, 0.603], [9.994, 7.951, 4.912], [1.515, 2.798, 6.756], [0.296, 5.231, 7.637], [10.39, 3.558, 10.438], [6.811, 0.922, 7.251], [7.372, 7.118, 4.358], [4.511, 7.445, 2.599], [1.587, 4.599, 4.565], [6.248, 4.068, 5.736], [8.167, 3.862, 3.66], [5.574, 6.102, 0.193], [3.219, 10.533, 1.48], [0.277, 0.763, 0.033], [6.142, 8.976, 0.278], [10.342, 7.531, 9.02], [6.954, 5.639, 2.165], [2.791, 9.422, 3.997], [4.745, 5.524, 4.22], [0.176, 4.645, 2.315], [8.705, 4.001, 8.045], [3.411, 8.031, 0.033]], "Si": [[5.775, 6.029, 9.263], [2.796, 6.8, 6.549], [3.955, 10.377, 4.733], [4.92, 3.97, 4.735], [6.28, 2.519, 0.23]], "Ti": [[4.972, 8.624, 9.644], [7.251, 8.122, 7.451], [10.443, 8.125, 1.717], [9.615, 1.936, 0.314], [1.874, 2.854, 4.555]], "Zr": [[3.981, 1.827, 2.065], [2.303, 0.369, 10.35], [7.335, 7.19, 0.87], [7.307, 10.377, 1.305], [10.238, 3.485, 6.641], [6.87, 3.017, 7.572], [1.476, 0.593, 7.142], [8.357, 9.052, 4.096], [10.667, 7.413, 6.973], [0.748, 9.591, 4.527], [0.337, 6.012, 3.946], [7.739, 5.647, 5.56], [2.936, 8.536, 1.961], [10.126, 9.585, 9.762], [1.595, 4.024, 0.917], [8.813, 4.523, 1.875], [8.663, 0.275, 6.818], [4.895, 0.549, 7.955], [8.888, 1.979, 3.976], [4.929, 5.206, 2.027], [5.286, 7.564, 4.581], [3.172, 3.552, 7.68], [2.476, 6.47, 9.729], [9.883, 5.435, 9.333]]}}, "run_times": ["melt and quench on the learned potential PET-MAD-S 1.6 (with VASP's single points, to correct its pressure), 6 runs (99 to 102 atoms): 4,542 to 6,362 s each on 4 vCPUs (AMD EPYC, Intel Xeon).", "r²SCAN+rVV10 relaxation in VASP, 6 runs (99 to 102 atoms): 411 to 1,096 s each on 16 vCPUs (AMD EPYC, Intel Xeon).", "r²SCAN response to a field in VASP, 4 runs (99 to 102 atoms): 910 to 2,639 s each on 16 vCPUs (AMD EPYC, Intel Xeon).", "r²SCAN+rVV10 force constants in VASP, 4 runs (99 to 102 atoms): 492 to 772 s each on 16 vCPUs (AMD EPYC, Intel Xeon).", "r²SCAN+rVV10 elastic constants in VASP, 5 runs (99 to 102 atoms): 675 to 1,701 s each on 16 vCPUs (AMD EPYC, Intel Xeon).", "HSE06 levels in VASP, 4 runs (99 to 102 atoms): 115 to 286 s each on 16 vCPUs (AMD EPYC, Intel Xeon).", "r²SCAN optical spectrum in VASP, 4 runs (99 to 102 atoms): 629 to 1,255 s each on 16 vCPUs (AMD EPYC, Intel Xeon).", "r²SCAN+rVV10 elastic constants in VASP, with no result: 1,031 s on 16 vCPUs (Intel Xeon)."]}